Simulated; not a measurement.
{"formula": "CsKCl2F2", "space_group": "I4mm", "property": "refractive index and optical absorption", "method": {"name": "r²SCAN by independent particles, moved to HSE06's gap, without excitons, local fields, phonons or spin–orbit coupling", "program": "dft", "known_error": "In our tests on 54 crystals with direct gaps over 1.2 eV, it missed the refractive index measured below the gap by 3% on average, while Abbe numbers were about a quarter too high, and absorption near the edge was often only half the measured."}, "notes": ["Local fields, which are strong in a molecule or a molecular ion, would lower the index most along its bonds, and can halve the birefringence.", "The onsets rest on HSE06's gap, which is too narrow in such halides, and leave out excitons, which lower a real edge and so take back part of that error. In our tests on five, that gap lay from 1.5 eV under the measured edge of absorption to 0.3 above it.", "Coordinates of k are in the reciprocal axes of the conventional cell.", "The remaining notes are on the crystal's structure and ground state.", "The gap of a halide in r²SCAN is typically 25 to 35% too narrow, by our tests."], "caution": "Some of these results are doubtful; see the notes after them.", "values": {"refractive_index_at_long_wavelengths": 1.63, "electronic_permittivity": 2.7, "refractive_index_at_589_nm": 1.66, "refractive_index_at_589_nm_by_polarisation": {"across c": 1.49, "along c": 2.02}, "birefringence_at_long_wavelengths": 0.462, "birefringence_at_589_nm": 0.531, "abbe_number": 26, "onset_of_direct_absorption_at_1_per_μm_eV": 4.64, "onset_above_band_gap_eV": 0.1, "onset_of_direct_absorption_at_10_per_μm_eV": 4.92, "direct_absorption_at_589_nm_per_μm": 0, "efficiency_of_an_ideal_solar_cell_0.5_μm_thick_by_direct_absorption_percent": 0.0}, "structure": {"cell": {"a": 4.015, "c": 19.171}, "sites": [["Cs", "2a", 0, 0, 0], ["K", "2a", 0, 0, 0.3359], ["Cl", "2a", 0, 0, 0.6184], ["Cl", "2a", 0, 0, 0.728], ["F", "2a", 0, 0, 0.4669], ["F", "2a", 0, 0, 0.8422]], "relaxed_in": "r²SCAN", "starting_structure": "a calculated one from the Open Quantum Materials Database"}, "ground_state": {"method": "r²SCAN", "program": "dft", "energy_above_hull_meV_per_atom": 23, "magnetic_order": "none"}, "notes_on_the_results": {"notes": ["Every transition is moved up by 1.21 eV, which makes the least direct gap 4.60 eV, as in HSE06. The band gap in HSE06 is 4.54 eV, and without phonons nothing is absorbed between the two.", "The transition across r²SCAN's least direct gap, at the zone-boundary point k = (0, 0, 1), is weak: its Kane energy 2|p|²/m is 0.10 eV, as a mean over polarisations (0.16 across c and 0.00 along c). That is summed over the 4 transitions within about 0.03 eV of the lowest. The first transition at that point whose mean Kane energy is 1 eV or more lies 0.28 eV higher.", "Some polarisation reaches 1 per μm at 4.63 eV, and at 4.74 eV all of them do, a spread of 0.11 eV. By axis, it is first reached at 4.63 eV across c and 4.74 eV along c.", "Up to 12 eV, the mean ε₂, smoothed by 0.1 eV, has peaks of 6.3 at 5.1 eV, 8.6 at 6.0 eV and 1.7 at 9.4 eV.", "The mean indices, the absorption, its onsets and the efficiency are from n and k averaged over the three principal polarisations, whose permittivities are the eigenvalues of the complex tensor. The electronic permittivity is the mean of those eigenvalues in the static limit, and so needn't be the mean index squared.", "At photon energies where a polarisation has a negative ε₁ and an ε₂ under 0.05, it reflects light and hardly absorbs it, so its k counts as zero in the absorption, the onsets and the efficiency.", "Spin–orbit coupling, which is left out, narrows the band gap by 0.06 eV, and may move the onsets by as much."]}, "run_times": {"this_property": ["HSE06 single point with band energies (6 atoms, 49 k-points, bands at 5 k-points): 10 s on 16 vCPUs (Intel Xeon).", "r²SCAN single point with independent-particle optics (6 atoms, 100 k-points, 50-point k-mesh for the optics, 52 bands, k·p interpolation between the k-points): 23 s on 4 vCPUs (Intel Xeon).", "r²SCAN single point with independent-particle optics (6 atoms, 100 k-points, 1 k-point for the optics, 13 empty bands): 10 s on 4 vCPUs (Intel Xeon).", "Together these used 4.9 vCPU-minutes."]}}